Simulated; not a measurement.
{"formula": "La2Pd2O7", "space_group": "Fd-3m", "property": "lattice thermal conductivity", "of": {"temperature_K": 600}, "method": {"name": "the phonons' Boltzmann equation with three-phonon, four-phonon and isotope scattering, and wave-like tunnelling between branches, on forces from r²SCAN", "program": "The DFT code, phono3py 4.13 and FourPhonon 1.3, with our own scripts for the force constants", "known_error": "In our test of r²SCAN near 300 K on 44 crystals that are bonded in three dimensions, it lay typically 13% above single crystals' measured values and 50% above polycrystals', and one in ten was off by a factor of 2."}, "notes": ["The crystal is taken as perfectly ordered, and any mixing of its elements on one kind of site, as in a solid solution, would usually lower the conductivity, and greatly if their masses differ widely.", "The conductivity is a mean over directions, for the perfect lattice as it is at 0 K, whether or not that survives to this temperature.", "The force constants were fitted to the forces in 32 randomly displaced supercells, with Born charges found by perturbation theory with r²SCAN.", "The strongest bonds set the cubic forces' share, which says little of a loosely held atom.", "The carriers' medians are weighted by the heat that each mode carries, and that of the free path needn't be the product of the other two. These medians follow whichever modes still carry the heat, so more scattering can raise them.", "Branches are counted from the lowest at each wavevector.", "The phonons' mesh has 343 wavevectors, and a listed mode's share of the heat is that of all its equivalent wavevectors together. The modes nearest Γ also stand for the longer waves that the mesh misses, so their shares, and those of the lowest frequencies, depend on the mesh. The four-phonon rates are sampled at random, so the lifetime and share of a mode that is scattered mostly that way can be far off.", "Tunnelling between branches is in the conductivity, and is left out of the shares of the heat and of the medians.", "Wavevectors q are in the reciprocal axes of the conventional cell."], "caution": "The crystal's structure or ground state is in some doubt; see the notes after the results.", "values": {"conductivity_W_per_m_K": 4.0, "isotopically_pure_conductivity_W_per_m_K": 4.1, "conductivity_in_100_nm_grains_W_per_m_K": 3.1, "frequency_below_which_heat_is_carried_in_100_nm_grains_cm-1": {"50%": 81, "90%": 248}, "percent_of_heat_by_the_lowest_three_branches_in_100_nm_grains": 43, "lattice_thermal_diffusivity_mm2_per_s": 1.4, "isochoric_heat_capacity_MJ_per_m3_K": 2.95, "heat_carriers": {"median_free_path_nm": 31, "median_speed_km_per_s": 2.9, "median_lifetime_ps": 7.2, "percent_of_heat_capacity_that_carries_half_the_heat": 0.61}, "frequency_below_which_heat_is_carried_cm-1": {"50%": 62, "90%": 211}, "percent_of_heat_by_frequency_cm-1": {"0 to 50": 34, "50 to 100": 36, "100 to 150": 10, "150 to 200": 8, "200 to 250": 4, "250 to 300": 3, "over 300": 4}, "percent_of_heat_by_branch": {"1": 23, "2": 17, "3": 14, "4": 2, "5": 2, "6": 14, "7 to 66": 29}, "modes_that_carry_the_most_heat": [{"branch": 6, "at": "q = (3/7, 1/7, 1/7)", "equivalent_wavevectors": 24, "frequency_cm-1": 91, "speed_km_per_s": 5.5, "lifetime_ps": 7.6, "percent_of_heat": 8.3}, {"branch": 3, "at": "q = (1/7, 1/7, 1/7)", "equivalent_wavevectors": 8, "frequency_cm-1": 51, "speed_km_per_s": 6.4, "lifetime_ps": 9.4, "percent_of_heat": 6.6}, {"branch": 2, "at": "q = (1/7, 1/7, 1/7)", "equivalent_wavevectors": 8, "frequency_cm-1": 25, "speed_km_per_s": 3.0, "lifetime_ps": 39, "percent_of_heat": 6.3}, {"branch": 1, "at": "q = (1/7, 1/7, 1/7)", "equivalent_wavevectors": 8, "frequency_cm-1": 25, "speed_km_per_s": 3.0, "lifetime_ps": 39, "percent_of_heat": 6.3}, {"branch": 1, "at": "q = (3/7, 1/7, 1/7)", "equivalent_wavevectors": 24, "frequency_cm-1": 47, "speed_km_per_s": 2.9, "lifetime_ps": 16, "percent_of_heat": 5.0}, {"branch": 1, "at": "q = (2/7, 2/7, 0)", "equivalent_wavevectors": 12, "frequency_cm-1": 37, "speed_km_per_s": 2.6, "lifetime_ps": 28, "percent_of_heat": 3.9}, {"branch": 6, "at": "q = (2/7, 2/7, 0)", "equivalent_wavevectors": 12, "frequency_cm-1": 81, "speed_km_per_s": 5.8, "lifetime_ps": 5.1, "percent_of_heat": 3.4}, {"branch": 2, "at": "q = (2/7, 0, 0)", "equivalent_wavevectors": 6, "frequency_cm-1": 32, "speed_km_per_s": 3.3, "lifetime_ps": 23, "percent_of_heat": 3.1}], "heat_capacity_weighted_anharmonic_linewidth_percent_of_frequency": 3.4, "cubic_forces_at_classical_thermal_displacements_percent_of_harmonic": 19, "four_phonon_percent_of_heat_carrying_phonons_scattering": 17, "tunnelling_percent_of_conductivity": 14}, "structure": {"origin_choice": 2, "cell": {"a": 10.509}, "sites": [["La", "16c", 0, 0, 0], ["Pd", "16d", 0.5, 0.5, 0.5], ["O", "8a", 0.125, 0.125, 0.125], ["O", "48f", 0.42, 0.125, 0.125]], "relaxed_in": "r²SCAN", "starting_structure": "a calculated one from the Alexandria database"}, "ground_state": {"method": "r²SCAN", "program": "dft", "energy_above_hull_meV_per_atom": 0, "magnetic_order": "none"}, "notes_on_the_results": {"notes": ["The conductivity would be 29% higher without four-phonon scattering, and unchanged in the relaxation-time approximation.", "Our own correction for the longest sound waves, which phono3py's mesh samples poorly, gives 13% of the conductivity.", "The grains' walls are taken to scatter every phonon. The conductivity in grains includes 0.56 W/(m K) of tunnelling, which was calculated again with the walls' scattering added to the modes' widths.", "Tunnelling isn't calculated again for the mean values without four-phonon scattering and with one isotope of each element, but is held at 0.57 W/(m K).", "By the fitted force constants, the lowest optical mode at Γ is 52 cm⁻¹, with 96% of its kinetic energy on La; and the lowest mode of the waves that double the cell, at L, is 54 cm⁻¹, moving the atoms mostly across the wavevector, with 97% of its kinetic energy on La. A mode can be low because its atoms are heavy, so these shares needn't show which atom is held most loosely.", "A separate calculation of its harmonic spectrum, by frozen waves, found no imaginary mode at its own wavevectors.", "The remaining notes are on the crystal's structure and ground state.", "In our tests on compounds of Rh, Ir, Pd, Pt or Au with oxygen or a halogen, so narrow a gap in r²SCAN was typically 45 to 65% narrower than HSE06's, which may itself be too wide."]}, "run_times": {"this_property": ["Drawing of randomly displaced supercells: 2 s on 4 vCPUs (AMD EPYC).", "r²SCAN single point, 36 runs: from 17 s (66 atoms, 9 k-points) to 77 s (110 atoms, 12 k-points) on 16 vCPUs, summing to 22 min.", "r²SCAN DFPT permittivity and Born charges with their ground state (22 atoms, 5×5×5 k-mesh, further k-points of its own for the field's response): 22 s on 16 vCPUs (AMD EPYC).", "phono3py and FourPhonon, phonon Boltzmann transport with three-phonon scattering and randomly sampled four-phonon processes, after a fit of force constants to given forces (22 atoms, 343 three-phonon q-points): 71 s on 16 vCPUs (Intel Xeon).", "Together these used 6.3 vCPU-hours."]}}